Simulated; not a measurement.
{"formula": "Gd3AmS6", "space_group": "P2_1/m", "property": "magnetic ground state among collinear orders", "method": {"name": "r²SCAN", "program": "dft", "known_error": "On compounds of Ce, Yb and the actinides in our tests, it told rightly whether a magnet has a net moment or is an antiferromagnet in 29 of 41, and gave moments to 30 of 43 that have no magnetic order."}, "notes": ["The moments are spins alone, and a site's is that within a sphere whose radius is about 0.4 of its atom's shortest bond.", "A label such as Gd1 counts that element's sites, in the structure's order.", "The values with spin–orbit coupling rest on a further run, with no atom moved and the spins started along c. All the others leave it out.", "Nearly all the compounds of Am from which the hull is built are copies of like elements' compounds, so a missing competing phase is likelier than usual.", "A partly filled 5f shell has several states in r²SCAN, and a calculation can end in one that is up to 0.1 eV per atom above the lowest, with another gap and another ranking of the magnetic orders. In our tests against measurement, r²SCAN bound trivalent americium too weakly, by about 0.8 eV for each Am atom, and tetravalent by 0.4. So it can make americium divalent where it really isn't.", "The moments on americium are the spins alone, without the orbital moment. In trivalent americium, the usual kind, the orbital moment cancels the spin, so americium may really have no moment.", "r²SCAN puts the filled 5f levels of americium too high and the empty ones too low, so the real gap may be much wider than r²SCAN's."], "caution": "Some of these results are doubtful; see the notes after them.", "values": {"magnetic_order": "ferrimagnetic", "kind_of_order_is_decided_in_this_method": false, "net_moment_μB_per_formula_unit": 6.0, "magnetisation_T": 0.29, "site_moments_μB": {"Gd1": [6.95, -6.95], "Gd2": -6.95, "Gd3": 6.97, "Am": 5.94, "S1": -0.04, "S3": -0.14, "S6": [-0.05, -0.09]}, "with_spin_orbit": {"sizes_of_spin_moments_μB": {"Gd": 6.93, "Am": 5.73}, "net_spin_moment_μB_per_formula_unit": 5.84}, "without_it_on_the_same_k_points": {"sizes_of_spin_moments_μB": {"Gd": 6.96, "Am": 5.94}, "net_spin_moment_μB_per_formula_unit": 6.0}}, "structure": {"cell": {"a": 11.16, "b": 4.016, "c": 11.377, "beta": 108.38}, "sites": [["Gd", "2e", 0.0651, 0.25, 0.1679], ["Gd", "2e", 0.3398, 0.25, 0.917], ["Gd", "2e", 0.8197, 0.25, 0.4949], ["Am", "2e", 0.4523, 0.25, 0.3137], ["S", "2e", 0.0232, 0.25, 0.3884], ["S", "2e", 0.1009, 0.25, 0.9365], ["S", "2e", 0.384, 0.25, 0.5405], ["S", "2e", 0.5816, 0.25, 0.9018], ["S", "2e", 0.693, 0.25, 0.2479], ["S", "2e", 0.7575, 0.25, 0.7232]], "relaxed_in": "r²SCAN", "starting_structure": "a guess, made by putting other elements into another crystal's structure, with its cell estimated from like compounds, by learned potentials and a fit to DFT's volumes"}, "ground_state": {"method": "r²SCAN", "program": "dft", "energy_above_hull_meV_per_atom": 26}, "notes_on_the_results": {"notes": ["By their coarse meshes of k-points, the list's energies can be several meV off.", "The magnetic order is undecided, since the lowest states are too close to rank with confidence. One of them has a net moment of 13.0 μB per formula unit, and the values are for another. Gd spins are parallel out to 4.02 Å, and opposed in all of the Gd1–Gd1 pairs at 4.15 Å and in half of the Gd1–Gd3 pairs at 4.16 Å.", "This is the lowest state found from 59 collinear starts. The list's distances and energies, per Gd or Am atom, are from rougher runs with fewer k-points, on the structure relaxed from parallel spins. With the full k-points, and relaxed only where that promised a gain, this state lies 1.0 meV per Gd or Am atom below parallel spins. Relaxing this order promised next to no gain, so its structure is the one to which the parallel start relaxed. The list leaves out further states, from −0.9 up."]}}